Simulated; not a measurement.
{"formula": "Rb2BeO2", "space_group": "C2/m", "property": "spin–orbit splittings at the band edges", "method": {"name": "r²SCAN with spin–orbit coupling", "program": "dft", "known_error": "In our tests on 11 semiconductors with no atom heavier than tellurium, r²SCAN's split-off energies were typically 5% under the measured ones (in Carrier and Wei, arXiv:cond-mat/0403409), while its gaps are usually too narrow, and its spin splittings have had only one test against measurement (Sakano et al., arXiv:1205.3005)."}, "notes": ["The bands, and so the gap, were made self-consistent with spin–orbit coupling, with no atom moved.", "The crystal has an inversion, which with time reversal keeps every level twofold, so no band's spins are split.", "Coordinates of k are in the reciprocal axes of the conventional cell.", "The remaining notes are on the crystal's structure and ground state.", "The gap in r²SCAN is typically 20 to 30% too narrow, by our tests."], "values": {"r²SCAN_gap_without_the_coupling_eV": 2.69, "r²SCAN_gap_with_the_coupling_eV": 2.69, "valence_top_at": "near k = (1, 0.1, −0.5)", "conduction_bottom_at": "Γ", "valence_spin_splitting_meV": 0, "valence_spin_splitting_coefficient_α_eV_Å": 0, "conduction_spin_splitting_meV": 0, "conduction_spin_splitting_coefficient_α_eV_Å": 0}, "structure": {"cell": {"a": 11.849, "b": 5.505, "c": 8.414, "beta": 133.51}, "sites": [["Rb", "4i", 0.1226, 0, 0.4498], ["Rb", "4i", 0.279, 0, 0.1856], ["Be", "4i", 0.4705, 0, 0.8543], ["O", "4i", 0.3618, 0, 0.9046], ["O", "4i", 0.4227, 0, 0.6369]], "relaxed_in": "r²SCAN", "starting_structure": "a calculated one from the Open Quantum Materials Database"}, "ground_state": {"method": "r²SCAN", "program": "dft", "energy_above_hull_meV_per_atom": 13, "magnetic_order": "none"}, "notes_on_the_results": {"notes": ["Without the coupling, neither edge is a threefold level that lies clear of the other bands, so no split-off energy is given.", "The remaining notes are on the crystal's structure and ground state.", "The crystal lies 13 meV per atom above another structure of this formula, one built by analogy with a form of K₂BeO₂, in space group P2_1/c."]}, "run_times": {"this_property": ["r²SCAN+SOC single point with band energies (10 atoms, 45 k-points, with a search for the band edges over many further k-points): 11 s on 16 vCPUs (Intel Xeon)."]}}